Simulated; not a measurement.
{"formula": "TiFe2Al5", "space_group": "I4/mmm", "property": "magnetocrystalline anisotropy and orbital moments", "method": {"name": "r²SCAN with spin–orbit coupling, in the projected form, by second variation, summed by tetrahedra", "program": "dft", "known_error": "On 20 ferromagnetic metals in our tests, given their measured structures and orders, it had the measured easy direction for 16 and the anisotropy constant within a factor of two for 10, but another order can reverse its sign. r²SCAN has no unique form for spins that can tilt. On 60 random magnets with small cells, in the DFT code but with smearing, older PAW data and coarser k-meshes, the spin–orbit part in its multicollinear form, which we trust less, differed from the projected form's by a median of 21%, and had the other sign for 6. In the projected form, second variation came within 10% of self-consistent runs for 56 of the 58 of those that had both."}, "notes": ["The anisotropy is for 0 K, and includes the dipolar energy. We haven't tested the orbital moments against measurements.", "An element's sites are numbered as they come in the structure.", "The remaining notes are on the crystal's structure and ground state.", "r²SCAN puts the magnetic metals Cr, Fe and Co too low in energy beside many of their compounds, so one that has been made can seem unstable, most of all where that element is among its competing phases.", "r²SCAN can give a metal moments that are too large, or that the real one lacks, and can choose the wrong order."], "structure": {"cell": {"a": 3.843, "c": 15.294}, "sites": [["Ti", "2a", 0, 0, 0], ["Fe", "4e", 0, 0, 0.2471], ["Al", "2b", 0, 0, 0.5], ["Al", "8g", 0, 0.5, 0.1352]], "relaxed_in": "r²SCAN", "starting_structure": "a calculated one from the Alexandria database"}, "values": {"anisotropy_constant_MJ_per_m3": -0.53, "anisotropy_energy_meV_per_magnetic_atom": -0.19, "easy_plane_at_right_angles_to": "c", "direction_is_clear_of_the_k_point_error": true, "field_that_turns_it_out_of_the_plane_T": 2.9, "spin_magnetisation_T": 0.46, "orbital_moments_μB": {"spins along c": {"Ti": -0.003, "Fe": 0.059}, "spins along a": {"Ti": -0.005, "Fe": 0.063}}}, "ground_state": {"method": "r²SCAN", "program": "dft", "energy_above_hull_meV_per_atom": 22, "magnetic_order": "ferromagnetic"}, "notes_on_the_results": {"notes": ["Spin–orbit coupling is added to the collinear state by second variation. In r²SCAN the spin moments within atomic spheres are Fe 2.47, Al2 −0.05 μB.", "The spins lie in the plane at right angles to c. Along c they cost 0.188 meV per magnetic atom more, so K = −0.53 MJ/m³.", "In meV per magnetic atom, the energy along a less that along c is made of −0.118 from spin–orbit coupling in second variation with smearing, +0.000 from removing the smearing and −0.069 from the dipolar fields between the atoms (without a sample's shape). Half the change in each element's spin–orbit energy is Ti −0.007, Fe −0.102, Al −0.008. That splits what two elements cause together equally between them, and would add up to the first part if second order were exact.", "Orbital moments are means over a site's atoms, projected on orthogonalised (Löwdin) atomic orbitals, in second variation, and positive where parallel to the atom's spin.", "As a magnet it has no easy axis, and so no magnetic hardness.", "The dipolar part is summed over the spin density of the run without spin–orbit coupling. It leaves out each atom's field on itself, taking an atom to be all the points that lie nearest to it.", "In its projected form, r²SCAN sees the spin density only along the direction that is being tested, so a tilt of the spins away from that direction has no exchange field.", "The finest k-mesh has 4,096 points. The directions' energies are summed on it by tetrahedra, which have no smearing but converge more slowly with the k-mesh. The density, the spin and orbital moments and the elements' shares have a Gaussian smearing of 0.1 eV. The PAW data and the cutoff, of 561 eV, are the defaults of the DFT code."]}, "run_times": {"this_property": ["r²SCAN single point (8 atoms, 512 k-points, spin-polarised): 11 s on 4 vCPUs (Intel Xeon).", "NumPy and SciPy, dipolar sum over the spin density: 3 s on 4 vCPUs (Intel Xeon).", "r²SCAN single point with force-theorem magnetic anisotropy, continued from the converged state, 2 runs (8 atoms, 512 k-points, spin-polarised): 36 s and 1.8 min (4,096-point k-mesh for the non-self-consistent bands) on 4 vCPUs (Intel Xeon).", "Together these used 10 vCPU-minutes."]}}